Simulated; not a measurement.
{"formula": "KLu5Se8", "space_group": "C2/m", "property": "band gap", "method": {"name": "HSE06, without phonons or spin–orbit coupling, but for the values that name the coupling", "program": "dft", "known_error": "In our tests on 150 semiconductors to which it gave 1 to 4 eV, HSE06 missed the measured gap by 0.3 eV on average, and was up to about 1 eV too narrow in ionic ones."}, "notes": ["The change that spin–orbit coupling makes to the gap is from HSE06 made self-consistent with it.", "In our tests on 16 gaps under 4 eV, HSE06 with the coupling was 0.2 eV narrower than measured on average, and it can be 1 eV narrower in an ionic crystal.", "Coordinates of k are in the reciprocal axes of the conventional cell."], "structure": {"cell": {"a": 20.598, "b": 4.015, "c": 9.724, "beta": 104.5}, "sites": [["K", "2a", 0, 0, 0], ["Lu", "2d", 0, 0.5, 0.5], ["Lu", "4i", 0.1545, 0, 0.4525], ["Lu", "4i", 0.2032, 0, 0.8431], ["Se", "4i", 0.0776, 0, 0.6528], ["Se", "4i", 0.2692, 0, 0.3518], ["Se", "4i", 0.3336, 0, 0.0023], ["Se", "4i", 0.4206, 0, 0.6979]], "relaxed_in": "r²SCAN+rVV10", "starting_structure": "a calculated one from the Open Quantum Materials Database"}, "values": {"band_gap_eV": 2.35, "gap_type": "indirect", "valence_top_at": "Γ", "conduction_bottom_at": "zone-boundary point k = (1, 0, 0)", "least_direct_gap_eV": 2.53, "least_direct_gap_at": "zone-boundary point k = (1, 0, 0)", "band_gap_with_spin_orbit_eV": 2.21, "least_direct_gap_with_spin_orbit_eV": 2.42}, "ground_state": {"method": "r²SCAN+rVV10", "program": "dft", "energy_above_hull_meV_per_atom": 28, "band_gap_eV": 1.9, "magnetic_order": "none"}, "run_times": {"this_property": ["HSE06 single point with band energies, 2 runs (14 atoms): 69 s (15 k-points, bands at 6 k-points) and 77 s (36 k-points, bands at 4 k-points) on 16 vCPUs (Intel Xeon).", "r²SCAN+SOC single point with band energies (14 atoms, 25 k-points, with a search for the band edges over many further k-points): 52 s on 16 vCPUs (Intel Xeon).", "HSE06+SOC single point with band energies (14 atoms, 15 k-points, bands at 1 k-point): 2.3 min on 32 vCPUs (Intel Xeon).", "r²SCAN single point (14 atoms, 24 k-points): 16 s on 4 vCPUs (Intel Xeon).", "r²SCAN single point (14 atoms, 108 k-points): 49 s on 16 vCPUs (Intel Xeon).", "r²SCAN single point with band energies (14 atoms, 24 k-points, bands at 77 k-points): 23 s on 16 vCPUs (Intel Xeon).", "r²SCAN single point with band energies, 2 runs (14 atoms, 24 k-points): 17 s (bands at 10 k-points) and 24 s (bands at 21 k-points) on 4 vCPUs (Intel Xeon).", "Together these used 2.5 vCPU-hours."]}}